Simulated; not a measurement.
{"title": "Electromigration: the electrons' wind on dissolved Rh as it jumps into a vacancy of Au", "method": "Plane-wave PAW DFT, at 570 eV with a Fermi–Dirac smearing of 0.1 eV and no spin–orbit coupling, in a cell of 64 sites at the cold lattice. r²SCAN relaxed this named jump's ends, from shaken starts, and its path, by a nudged elastic band of five images, and searched its start and top for lower electronic states. Other routes through the crystal weren't searched here. On a spline through that band, and with no further relaxation, 13 images (half of them by symmetry) gave self-consistent Hamiltonians on 4×4×4 k-points, which the program projected on s, p and d orbitals on 2×2×2. The highest energy is that of a parabola through the top three. The wind is from our own script, and not from that program. It sets each Hamiltonian into the infinite crystal, solves for the scattered waves at the Fermi level (broadened by 0.06 eV) to all orders, fills them as a current would with one relaxation time for all, and sums their work on the atom and its yielding neighbours. Between images it interpolates the Hamiltonians by a cubic, and takes more points of that wherever the force peaks. PBEsol, RPBE and LAK take the same path, scaled to each one's own volume of the crystal, and start from the same spin state. This is a jump in the bulk, whereas atoms in a thin line mostly move along its boundaries and faces. LAK's energies aren't given.", "our tests": "From cells of 64 sites to ones of 108 or 125, r²SCAN's K changed by 1 to 11% for the own atoms of Al, Cu and Mo, by 9 µΩ·cm (over half of a value near zero) for Rh's, and by 40% for Ni in NiAl. From about 100 sites to twice as many, it changed by 7% for that jump and by 4% for one of Al in CuAl2. Twice as many images changed it by 2% or less for Mn in Cu and Nb in Al3Nb, by 3 and 12 µΩ·cm (17% and nearly all, of values near zero) for Ir in IrAl and Rh in RhSi, and by 6 to 48% for Co in Cu, Rh, Ir, W and Co2Si, whose electronic state seems to switch on the way. A band of 11 images changed it by at most 5% in five crooked jumps, and twice the broadening raised Mo's by 11%. On unrelaxed jumps in PBEsol, a rough second route through the program's own linear response gave the force at the top within about 15% in Cu and Al and 35% in Mo. The single relaxation time is untested, and matters most where electrons and holes nearly cancel.", "lab check": "This method missed its lab check. Against 14 firmly measured effective charges times resistivities, nearly all in noble or simple metals, the main method had the wrong sign in 1 (sodium, whose cold cell distorted), and erred by a factor of 1.7 on average, with a wrong sign counted as tenfold. Against 14 less certain ones it had the wrong sign in 4, and the factor was 3.3. In transition metals its sign was wrong in 3 of 4. Most measurements include the direct force, and laboratories differ severalfold. We found none for Ru, Mo, Rh, Ir, W or a compound.", "host": {"formula": "Au", "structure": "fcc", "space group": "Fm-3m (225)", "a, b and c in r²SCAN, Å": [4.124, 4.124, 4.124]}, "jump": {"sites": "from the Au site to another", "length, Å": 2.92, "in units of a, b and c": [0.0, 0.5, 0.5]}, "result": {"about": "K is the current's work over the whole jump, divided by the jump's length, the charge e and the current density. It's negative where the atom is pushed along the electrons' flow, towards the anode, and K over the metal's resistivity is the wind's part of this jump's effective charge Z*. The field's direct force isn't in it. An element's measured Z* combines all the jumps that carry it through the crystal, and a solute's also has the flow of vacancies around it.", "the wind's coefficient K, in µΩ·cm, for a current along the jump": {"r²SCAN": -249, "PBEsol": -251, "RPBE": -265, "LAK": -259}, "K with the Fermi level 0.05 eV lower and higher, in r²SCAN": [-266, -233], "direction": "As calculated, with the current along the jump, the wind pushes it along the electrons' flow in each method, and their range is 6% of their mean. This record's doubts may reach the sign too.", "the size of its mean force at 10 MA/cm², in r²SCAN, eV/µm": 0.25, "the highest energy over the start, with no current, eV": {"r²SCAN": 1.16, "PBEsol": 1.37, "RPBE": 1.07}, "rates": {"about": "The common logarithm of (kT/h) exp(−E/kT), per second, for this jump once the vacancy is there, with the highest energy as E. The prefactor is assumed, so it may be a power of ten or two off. In our tests, larger cells changed such barriers by up to 7%, or by up to about 2.5 powers of ten at 105 °C.", "105 °C": {"r²SCAN": -2.6, "PBEsol": -5.4, "RPBE": -1.4}, "400 °C": {"r²SCAN": 4.5, "PBEsol": 2.9, "RPBE": 5.1}}}, "along the path, in r²SCAN": {"the atom's progress along the jump at each image, Å": [-0.05, 0.07, 0.25, 0.51, 0.82, 1.14, 1.45, 1.77, 2.08, 2.4, 2.66, 2.84, 2.96], "energy at each image, eV": [0.0, 0.05, 0.19, 0.46, 0.8, 1.07, 1.16, 1.07, 0.8, 0.46, 0.19, 0.05, 0.0], "K in each stretch between images, µΩ·cm": [-151, -160, -179, -222, -287, -350, -350, -286, -221, -179, -159, -149], "its nearest atoms in r²SCAN, Å": {"at the start": ["2 Au at 2.83", "3 Au at 2.84", "2 Au at 2.86", "4 Au at 2.87"], "at the top": ["4 Au at 2.67", "2 Au at 2.97", "2 Au at 2.98"]}, "the whole defect's resistivity, µΩ·cm per at.%": {"by our script, with Ziman's formula, along the jump": {"at the start": 4.3, "at the middle image": 7.56}, "at the start, as a mean over directions": {"by that formula": 4.59, "by the program's own solver, in r²SCAN": 4.73}}}, "doubts": ["Some of these results are doubtful; see the notes after them."], "series": ["The electrons' wind on dissolved Rh in conductors for wiring", "The electrons' wind on atoms that jump 2.92 Å into a vacancy of Au"], "structures, in r²SCAN": {"crystal": {"primitive vectors, Å": [[0.0, 2.0622, 2.0622], [2.0622, 0.0, 2.0622], [2.0622, 2.0622, 0.0]], "atoms, Å": ["Au 0 0 0"], "supercell, in primitive vectors": [[4, 0, 0], [0, 4, 0], [0, 0, 4]]}, "the jump's two sites, Å": [[0.0, 0.0, 0.0], [0.0, 2.0622, 2.0622]], "the atom and its nearest at the start, from its first site": ["Rh -0.005 -0.033 -0.032", "Au -1.942 2.028 0.062", "Au -1.936 0.058 2.035", "Au 1.938 2.029 0.056", "Au 1.94 0.062 2.03", "Au 0 -2.043 -2.045", "Au -2.048 0 -2.04", "Au 2.045 -2.033 0", "Au -2.046 -2.045 0.005", "Au 2.042 0.006 -2.044", "Au 0.002 -2.032 2.031", "Au -0.004 2.029 -2.033", "Au -4.107 0.005 0.01", "Au -0.001 -4.139 0", "Au -0.002 0 -4.142", "Au 4.106 0.012 0.008", "Au 0.001 4.107 0.041", "Au 0.003 0.039 4.112"], "the atom and its nearest at the top, from its first site": ["Rh 0 1.031 1.031", "Au 2.246 2.06 0.005", "Au 2.243 0.001 2.062", "Au -2.245 0.003 2.058", "Au -2.243 2.061 0", "Au 0.006 3.879 0.172", "Au -0.006 -1.817 1.89", "Au 0.005 1.897 -1.824", "Au -0.005 0.165 3.887", "Au -2.067 4.059 2.067", "Au 2.067 -1.996 -0.005", "Au -2.07 2.066 4.057", "Au 2.07 -0.003 -1.995", "Au -2.066 -0.003 -2.001", "Au 2.066 2.065 4.063", "Au -2.071 -1.998 -0.009", "Au 2.071 4.06 2.071", "Au 0 4.044 4.046", "Au 0 -1.982 -1.984"]}, "notes_on_the_results": {"doubts": ["Even the cell's outer half moves by 0.06 Å (rms), so the strain fills the cell. "]}, "run_times": ["r²SCAN relaxation of the perfect crystal (1 atoms): 6 s on 8 vCPUs (AMD EPYC).", "r²SCAN relaxations and nudged elastic band in the DFT code (63 atoms): 4,314 s on 16 vCPUs (Intel Xeon).", "r²SCAN single points along a jump, with their models in local orbitals, in the DFT code (63 atoms): 1,333 s on 16 vCPUs (AMD EPYC 9755).", "PBEsol stresses of the perfect crystal, for its volume, in the DFT code (1 atoms): 8 s on 8 vCPUs (AMD EPYC).", "PBEsol single points along a jump, with their models in local orbitals, in the DFT code (63 atoms): 1,158 s on 16 vCPUs (Intel Xeon).", "RPBE stresses of the perfect crystal, for its volume, in the DFT code (1 atoms): 7 s on 8 vCPUs (AMD EPYC).", "RPBE single points along a jump, with their models in local orbitals, in the DFT code (63 atoms): 1,596 s on 16 vCPUs (Intel Xeon).", "LAK stresses of the perfect crystal, for its volume, in the DFT code (1 atoms): 8 s on 8 vCPUs (AMD EPYC).", "LAK single points along a jump, with their models in local orbitals, in the DFT code (63 atoms): 1,283 s on 16 vCPUs (Intel Xeon 6975P-C).", "r²SCAN residual resistivity in the DFT code (63 atoms): 146 s on 16 vCPUs (Intel Xeon 6975P-C)."]}